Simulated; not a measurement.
{"formula": "FeSb3(PO4)4", "space_group": "Pm", "property": "Bader charges", "method": {"name": "r²SCAN+U (U = 2.5 eV on Fe), with Bader's analysis of the density", "program": "our DFT code", "known_error": "In our tests on over 100 crystals, our DFT code's and VASP's mean charges of an element differed by 0.01 e in the median, and by about 0.3 e at most, in perchlorates, where our DFT code's match a calculation with all the electrons."}, "notes": ["Sites are numbered by element in the order of the structure's list, and are given only where an element's atoms differ by 0.05 e or more.", "A Bader charge is not an oxidation state: in a salt it's usually smaller, and in an alloy it also counts how the atoms share the space.", "Our own script averages the atoms' charges, and gives any maximum of the density on a bond between two like atoms of a non-metal or metalloid to those atoms.", "The values leave out spin–orbit coupling.", "The remaining notes are on the crystal's structure and ground state.", "In our tests on oxides, the gap in r²SCAN with a U missed measured ones by 0.5 eV on average, and was about as often too wide as too narrow.", "r²SCAN+U can choose the wrong magnetic order, or give one to a crystal that really has none."], "caution": "The crystal's structure or ground state is in some doubt; see the notes after the results.", "values": {"mean_charges_e": {"Fe": 2.02, "Sb": 2.14, "P": 3.87, "O": -1.5}, "charges_of_unlike_sites_e": {"O1": -1.47, "O2": -1.51, "O3": -1.5, "O4": -1.46, "O5": -1.49, "O6": -1.51, "O7": -1.54, "O8": -1.47, "O9": -1.5, "O10": -1.49, "O11": -1.51, "O12": -1.49}, "mean_basin_volumes_Å3": {"Fe": 9.0, "Sb": 17.5, "P": 2.8, "O": 15.5}}, "structure": {"cell": {"a": 4.98, "b": 6.547, "c": 9.931, "beta": 96.98}, "sites": [["Fe", "1a", 0.2175, 0, -0.016], ["Sb", "1a", 0.2869, 0, 0.4296], ["Sb", "1b", 0.7923, 0.5, 0.0955], ["Sb", "1b", 0.8832, 0.5, 0.5804], ["P", "1a", 0.8098, 0, 0.1634], ["P", "1a", 0.8918, 0, 0.6725], ["P", "1b", 0.2288, 0.5, 0.885], ["P", "1b", 0.2853, 0.5, 0.3599], ["O", "1a", 0.1636, 0, 0.6091], ["O", "1a", 0.5024, 0, 0.1404], ["O", "1a", 0.9006, 0, 0.3168], ["O", "1a", 0.9753, 0, 0.8258], ["O", "1b", 0.2202, 0.5, 0.7293], ["O", "1b", 0.1708, 0.5, 0.2103], ["O", "1b", 0.5893, 0.5, 0.3687], ["O", "1b", 0.9269, 0.5, 0.9149], ["O", "2c", 0.3673, 0.3041, 0.9456], ["O", "2c", 0.1703, 0.3198, 0.4392], ["O", "2c", 0.7274, 0.1895, 0.626], ["O", "2c", 0.9382, 0.1785, 0.0911]], "relaxed_in": "r²SCAN+U (U = 2.5 eV on Fe)", "starting_structure": "a calculated one from the Materials Project"}, "ground_state": {"method": "r²SCAN+U", "program": "our DFT code", "energy_above_hull_meV_per_atom": 73, "magnetic_order": "antiferromagnetic"}, "notes_on_the_results": {"notes": ["The remaining notes are on the crystal's structure and ground state.", "The crystal's relaxation moved far from the starting structure."]}, "run_times": {"this_property": ["Our DFT code, r²SCAN+U single point with Bader charges (48 atoms, 60 k-points, spin-polarised): 2.1 min on 16 vCPUs (AMD EPYC)."]}}